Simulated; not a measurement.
{"formula": "VPS4", "space_group": "C2/m", "property": "surface energy and band edges", "of": {"face": "(0 0 1)", "termination": "2 S, with S at 0.64 Å beneath it as cut"}, "method": {"name": "r²SCAN+rVV10 on a slab, with HSE06 for the band edges that are marked so", "program": "dft", "known_error": "Magnets with a gap are untested, and on ten faces of other crystals ionisation energies were on average 0.8 eV too low in r²SCAN and 0.4 eV off in HSE06, and up to 1.7 and 1.1 too low."}, "notes": ["The slab was started in the crystal's magnetic order, and no other was tried at the face.", "Layers, chains or molecules can stay where the learned potential left them, with forces under the limit, so the outer atoms' moves are unsure.", "The moments are sizes, for each element's outermost atoms, however deep those lie. Each is within a sphere whose radius is about 0.4 of its atom's shortest bond, so a change in that bond at the face changes the value by that alone.", "The cut breaks no bond between nearest neighbours.", "The slab's atoms weren't shaken in DFT, so any distortion that orders the orbitals at the face may have been missed. In our tests with a U on six faces whose ions have a choice of orbitals, shaking lowered two surface energies, by 12 and 23%.", "The slab is bare and stoichiometric. A learned potential (PET-OMat) chose its cut and starting positions, from which r²SCAN+rVV10 relaxed it, with its middle held. A reconstruction may have been missed.", "The remaining notes are on the crystal's structure and ground state.", "Without a U, the gap in r²SCAN+rVV10 of a compound with moments on an open d shell can be several times too narrow.", "r²SCAN+rVV10 can choose the wrong magnetic order, or give one to a crystal that really has none."], "values": {"surface_energy_J_per_m2": 0.14, "cleavage_energy_meV_per_A2": 18.0, "ionisation_energy_eV": 5.87, "electron_affinity_eV": 5.28, "ionisation_energy_hse06_eV": 6.55, "electron_affinity_hse06_eV": 4.67, "gap_at_face_eV": 0.59, "tensile_surface_stress_averaged_over_directions_N_per_m": 0.1, "outer_atoms_move_out_from_slab_middle_A": {"S": 0.03}, "moment_within_spheres_of_topmost_atoms_μB": {"V": 1.64}, "their_moment_within_spheres_in_the_crystal_μB": {"V": 1.64}}, "structure": {"cell": {"a": 10.899, "b": 7.277, "c": 6.225, "beta": 91.45}, "sites": [["V", "4g", 0, 0.247, 0], ["P", "4i", 0.3013, 0, 0.1685], ["S", "4i", 0.1098, 0, 0.1981], ["S", "4i", 0.3671, 0, 0.8604], ["S", "8j", 0.1313, 0.2646, 0.699]], "relaxed_in": "r²SCAN+rVV10", "starting_structure": "a calculated one from the Open Quantum Materials Database", "slab": {"atoms": 72, "thickness_A": 18.7, "surface_cell": {"a": 7.28, "b": 10.9, "gamma": 90.0}}}, "ground_state": {"method": "r²SCAN+rVV10", "program": "dft", "energy_above_hull_meV_per_atom": 0, "magnetic_order": "antiferromagnetic"}, "run_times": {"this_property": ["The learned potential PET-OMat, first guess at the structure, which DFT may not use (24 atoms): 10 s on 4 vCPUs (AMD EPYC).", "The learned potential PET-OMat, screening and relaxations of candidate slabs, 4 runs: from 92 s (at most 96 atoms, 1 face) to 7.5 min (at most 96 atoms, 13 faces) on 16 vCPUs, summing to 14 min.", "r²SCAN+rVV10 relaxation in a fixed cell, 6 runs (spin-polarised, cell with vacuum): from 50 s (48 atoms, 12 k-points, 4 steps) to 5.5 min (120 atoms, 6 k-points, 6 steps) on 16 vCPUs, summing to 17 min.", "r²SCAN+rVV10 single point, 12 runs (spin-polarised): from 12 s (48 atoms, 6 k-points, cell with vacuum) to 8.6 min (144 atoms, 8 k-points, cell with vacuum) on 16 vCPUs, summing to 27 min.", "r²SCAN+rVV10 single point with band energies, 5 runs (spin-polarised): from 8 s (24 atoms, 45 k-points, bands at 1 k-point) to 7.1 min (120 atoms, 12 k-points, bands at 17 k-points, cell with vacuum) on 16 vCPUs, summing to 15 min.", "HSE06 single point with band energies (24 atoms, 18 k-points, bands at 4 k-points, spin-polarised): 86 s on 16 vCPUs (AMD EPYC).", "HSE06 single point, 2 runs (spin-polarised, cell with vacuum): 8.9 min (48 atoms, 6 k-points) and 9.6 min (72 atoms, 4 k-points) on 16 vCPUs (Intel Xeon).", "HSE06 single point (96 atoms, 3 k-points, spin-polarised, cell with vacuum): 14 min on 32 vCPUs (Intel Xeon).", "Together these used 32 vCPU-hours.", "These runs were for 3 cuts of its faces together."]}}